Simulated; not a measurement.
{"formula": "Mg2Co2Ge", "space_group": "P4/mbm", "property": "magnetic ordering temperature, exchange couplings and magnons", "method": {"name": "r²SCAN linear response, with a classical Monte Carlo", "program": "The DFT code and UppASD 6.0.2"}, "notes": ["The spins are turned slightly, with all the electrons free to relax, and the energy is mapped on E = −Σ J e·e over pairs of unit vectors, so a positive J favours parallel spins.", "The response is on a k-mesh of 432 points, with 212 empty bands and a smearing of 0.1 eV.", "The model leaves out anisotropy, which can hold a collinear order against a small gain.", "The Curie–Weiss temperature is much rougher than an ordering temperature, and can have the wrong sign where couplings compete.", "A coupling's neighbours are the number of such pairs that an atom of its first site has, on average.", "The remaining notes are on the crystal's structure and ground state.", "r²SCAN puts the magnetic metals Cr, Fe and Co too low in energy beside many of their compounds, so one that has been made can seem unstable, most of all where that element is among its competing phases.", "r²SCAN can give a metal moments that are too large, or that the real one lacks, and can choose the wrong order."], "caution": "Some of these results are doubtful; see the notes after them.", "structure": {"cell": {"a": 5.952, "c": 4.255}, "sites": [["Mg", "4g", 0.1692, 0.6692, 0], ["Co", "4h", 0.3674, 0.8674, 0.5], ["Ge", "2b", 0, 0, 0.5]], "relaxed_in": "r²SCAN", "starting_structure": "a calculated one from the Alexandria database"}, "values": {"neel_temperature_K": null, "mean_field_temperature_K": null, "curie_weiss_temperature_K": 1010, "model_keeps_the_order": false, "magnon_bandwidth_meV": null, "mean_spins_with_what_they_induce_μB": {"Co": 1.22}, "chief_couplings": [{"pair": "Co–Co", "distance_Å": 2.23, "neighbours": 1, "spins": "parallel", "J_meV": 205.9}, {"pair": "Co–Co", "distance_Å": 3.29, "neighbours": 4, "spins": "opposed", "J_meV": -1.4}, {"pair": "Co–Co", "distance_Å": 4.25, "neighbours": 2, "spins": "opposed", "J_meV": -7.2}, {"pair": "Co–Co", "distance_Å": 4.65, "neighbours": 2, "spins": "parallel", "J_meV": 7.1}, {"pair": "Co–Co", "distance_Å": 4.81, "neighbours": 2, "spins": "opposed", "J_meV": 5.2}, {"pair": "Co–Co", "distance_Å": 5.38, "neighbours": 8, "spins": "parallel", "J_meV": 3.1}, {"pair": "Co–Co", "distance_Å": 5.95, "neighbours": 4, "spins": "parallel", "J_meV": -6.0}]}, "ground_state": {"method": "r²SCAN", "program": "dft", "energy_above_hull_meV_per_atom": 168, "magnetic_order": "antiferromagnetic"}, "notes_on_the_results": {"notes": ["With all its spins parallel, the crystal lies 50 meV per spin above this order in r²SCAN, which is far more than in the model. So its spins don't follow the model, and none of these values can be relied on.", "In this calculation it is a metal.", "All of one atom's couplings add up to: Co +245 meV. In such a sum each counts as positive where it favours this order. The model fades them out between 7 and 14 Å, and each sum is of the faded ones, though the chief couplings are given whole. In the model, parallel spins lie 7.6 meV per spin below this order, with the structure held.", "Cooled in UppASD, the model ends in another collinear order, 7.6 meV per spin below this order. That gain is 5.8% of the cooled state's energy. In that state the Co–Co pairs at 4.25 Å that are opposed in this order have a mean cosine of +1.00, and the Co–Co pairs at 10.02 Å that are opposed in this order have a mean cosine of +1.00.", "In a classical Monte Carlo (UppASD) the cooled state orders at 357 K, against 1010 K in mean field. Since that state isn't the collinear order that was calculated, neither of its temperatures is given as a value. Couplings from small turns may not hold so far from the calculated order, so they suggest only that turning some spins would lower it. The order's stiffness depends on distant couplings, which fade out of the model between 7 and 14 Å, so the Monte Carlo's figure is rough."]}, "run_times": {"this_property": ["r²SCAN single point (20 atoms, 64 k-points, spin-polarised, light settings): 30 s on 4 vCPUs (AMD EPYC).", "r²SCAN single point with exchange couplings (20 atoms, 432 k-points, spin-polarised): 2.8 h on 16 vCPUs (AMD EPYC).", "UppASD, classical Heisenberg Monte Carlo temperature scan with the model's ground state (8 spins and 1,252 couplings per cell, supercells of some thousands of spins): 59 s on 16 vCPUs (AMD EPYC).", "Together these used 45 vCPU-hours."]}}